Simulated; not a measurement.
{"formula": "Tb11Pd4In9", "space_group": "Cmmm", "property": "magnetic moments under pressure", "method": {"name": "r²SCAN, from cells of slightly less and more volume with the shape and atoms relaxed, at 0 K", "program": "our DFT code", "known_error": "In our tests of r²SCAN on three strongly magnetic metals, the net moment's fall with pressure was within 12% of the measured one in two of them, but three times too small in YFe₂, and in 29 crystals whose d ln m/d ln V was 1 or more, another meta-GGA found no magnetic order in half, and typically differed by a factor of two in the rest; none of those tests used our PAW files with 4f in the core."}, "notes": ["The remaining notes are on the crystal's structure and ground state.", "Tb is calculated as trivalent, with its 4f electrons held in the core, so their moment and levels are left out. Its PAW file is pslibrary's, regenerated with an added f projector that was set by agreement with VASP."], "caution": "The crystal's structure or ground state is in some doubt; see the notes after the results.", "structure": {"cell": {"a": 14.605, "b": 21.963, "c": 3.679}, "sites": [["Tb", "2a", 0, 0, 0], ["Tb", "4g", 0.3087, 0, 0], ["Tb", "4i", 0, 0.1607, 0], ["Tb", "4i", 0, 0.3725, 0], ["Tb", "8p", 0.2431, 0.171, 0], ["Pd", "8q", 0.1526, 0.3988, 0.5], ["In", "2c", 0.5, 0, 0.5], ["In", "8q", 0.1042, 0.2629, 0.5], ["In", "8q", 0.1453, 0.0711, 0.5]], "relaxed_in": "r²SCAN", "starting_structure": "a calculated one from the Materials Project"}, "values": {"log_moment_slope_with_log_volume": null, "hydrostatic_bulk_modulus_GPa": 70.8}, "ground_state": {"method": "r²SCAN", "program": "our DFT code", "energy_above_hull_meV_per_atom": 0, "magnetic_order_without_4f_moments": "ferromagnetic", "kind_of_order_is_decided_in_this_method": false}, "notes_on_the_results": {"notes": ["With 2% less and more volume (steps of 0.02 in ln V), and the shape and atoms relaxed, in the same magnetic order, the pressure changes by +1.48 and −1.35 GPa, which is a bulk modulus of 70.8 GPa. Each 1% of volume changes a by 0.28%, b by 0.30% and c by 0.42%.", "The moments are too weak for a slope, at 0.022 μB per atom. From the squeezed cell to the stretched one, the integral of the spin density's size is 0.028, 0.022 and 0.012 μB per atom.", "The remaining notes are on the crystal's structure and ground state.", "The magnetic order is undecided, since the lowest states are too close to rank with confidence. DFT often gives a metal weak moments, outside its 4f shells, that the real one lacks, so this one's may not be real. In the real crystal, ordered 4f spins can induce such weak moments, and set their order."]}, "run_times": {"this_property": ["Our DFT code, r²SCAN relaxation in a fixed cell, 7 runs (24 atoms, 168 k-points, spin-polarised): from 3.0 min (2 steps) to 14 min (4 steps) on 16 vCPUs (Intel Xeon), summing to 45 min."]}}